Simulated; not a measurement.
{"formula": "Na3Ca2NbO6", "space_group": "Fddd", "property": "refractive index and optical absorption", "method": {"name": "r²SCAN by independent particles, moved to HSE06's gap, without excitons, local fields, phonons or spin–orbit coupling", "program": "dft", "known_error": "In our tests on 54 crystals with direct gaps over 1.2 eV, it missed the refractive index measured below the gap by 3% on average, while Abbe numbers were about a quarter too high, and absorption near the edge was often only half the measured."}, "notes": ["The onsets share the error of HSE06's gap. In our tests on 35 oxides of early transition metals to which it gave over 4 eV, HSE06's gap was always wider than the measured one, mostly an edge of absorption, by 1.0 eV on average.", "The remaining notes are on the crystal's structure and ground state.", "In a wide-gap oxide of Ti, V, Nb, Ta, Mo or W, the gap in r²SCAN is typically 0 to 15% below the measured edge of absorption, by our tests."], "structure": {"origin_choice": 2, "cell": {"a": 6.573, "b": 9.45, "c": 19.595}, "sites": [["Na", "8a", 0.125, 0.125, 0.125], ["Na", "16g", 0.125, 0.125, 0.2885], ["Ca", "16g", 0.125, 0.125, 0.4557], ["Nb", "8b", 0.125, 0.125, 0.625], ["O", "16f", 0.125, 0.412, 0.125], ["O", "32h", 0.0911, 0.3711, 0.8012]], "relaxed_in": "r²SCAN", "starting_structure": "a guess, made by putting other elements into another crystal's structure, and relaxing or resizing it with learned potentials"}, "values": {"refractive_index_at_long_wavelengths": 1.86, "electronic_permittivity": 3.45, "refractive_index_at_589_nm": 1.9, "refractive_index_at_589_nm_by_polarisation": {"along a": 1.88, "along b": 1.9, "along c": 1.91}, "birefringence_at_long_wavelengths": 0.025, "birefringence_at_589_nm": 0.026, "abbe_number": 32, "onset_of_direct_absorption_at_1_per_μm_eV": 5.56, "onset_above_band_gap_eV": 0.24, "onset_of_direct_absorption_at_10_per_μm_eV": 5.75, "direct_absorption_at_589_nm_per_μm": 0, "efficiency_of_an_ideal_solar_cell_0.5_μm_thick_by_direct_absorption_percent": 0.0}, "ground_state": {"method": "r²SCAN", "program": "dft", "energy_above_hull_meV_per_atom": 0, "magnetic_order": "none"}, "notes_on_the_results": {"notes": ["Every transition is moved up by 1.07 eV, which makes the least direct gap 5.38 eV, as in HSE06. The band gap in HSE06 is 5.32 eV, and without phonons nothing is absorbed between the two.", "The transition across r²SCAN's least direct gap, at Γ, is forbidden or nearly so: its Kane energy 2|p|²/m is under 0.01 eV. The first transition at that point whose mean Kane energy is 1 eV or more lies 0.45 eV higher.", "Some polarisation reaches 1 per μm at 5.53 eV, and at 5.63 eV all of them do, a spread of 0.10 eV. By axis, it is first reached at 5.53 eV along a, 5.54 eV along b and 5.63 eV along c.", "Up to 12 eV, the mean ε₂, smoothed by 0.1 eV, has peaks of 6.5 at 6.1 eV, 3.0 at 7.4 eV, 3.2 at 8.7 eV and 4.4 at 11.5 eV."]}, "run_times": {"this_property": ["HSE06 single point with band energies (24 atoms, 25 k-points, bands at 5 k-points): 41 s on 16 vCPUs (Intel Xeon).", "r²SCAN single point with independent-particle optics (24 atoms, 48 k-points, 24-point k-mesh for the optics, 194 bands, k·p interpolation between the k-points): 59 s on 4 vCPUs (AMD EPYC).", "r²SCAN single point with independent-particle optics (24 atoms, 48 k-points, 1 k-point for the optics, 70 empty bands): 15 s on 4 vCPUs (AMD EPYC).", "Together these used 16 vCPU-minutes."]}}